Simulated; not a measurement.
{"film": "amorphous In–Ga–Zn oxide (In:Ga:Zn = 3:1:2)", "defect": "one added H", "method": "Plane-wave PAW DFT in VASP 6.6.1, with the potentials In_d, Ga_d_GW, Zn, O and H, at 450 eV, in a periodic amorphous cell of about 72 metal atoms, made self-consistent at the one k-point (¼, ¼, ¼). Each run begins with a rough one in PBEsol, which in a charged cell gives a BRMIX warning, as it starts from neutral atoms. Every run is a single point at a structure that r²SCAN relaxed in our DFT code, in a cell that a learned potential had quenched. A defect's structure is a minimum from a search about one site. It needn't be the lowest there, nor its charge the stable one. The cell has one defect for about 100 O, and a uniform background cancels any charge. Its O are matched to the perfect film's by the least movement, which also names any vacant site, and a distance from the defect is from the nearest of that site and its H. r²SCAN and LAK are meta-GGAs, and HSE06 is a screened hybrid. A quadrupole coupling, as NMR sees it, is C_Q = eQV_zz/h, where V_zz is the largest principal value in size of the electric field gradient at the nucleus, with the atoms at rest and no spin. η is that tensor's asymmetry, from 0 to 1, and near 1 the sign of C_Q means little. Q is 2.85783 for ²H, −25.58 for ¹⁷O, 772 for ¹¹⁵In, 107 for ⁷¹Ga and 122 for ⁶⁷Zn, in mb (Pyykkö, Mol. Phys. 116, 1328, 2018), the last good to 8%. The cores are frozen, so their polarisation is left out. The atoms described are any H, any hydroxyl's O, the nearest metal to any H on metal and, where electrons are trapped, the nearby metal or pair of metals whose spheres gain most s electrons in r²SCAN. Beside an H, those must also match the metals that hold the electrons in our DFT code. If that leaves no O or no metal, the most changed one is added, which is that within 4 Å whose 1s level the defect moves most, up or down. In, Ga and Zn count as bonded to O within 2.65, 2.35 and 2.5 Å, and to H within 2.45, 2.2 and 2.25, and H to O within 1.3.", "film's_making": "The film is modelled by 7 cubic, periodic and stoichiometric cells of 168 atoms, with no surface and no hydrogen of their own. A learned potential cooled each from a melt, at 10 K/ps from 1,900 to 700 K, at no pressure. 1 more of this film's cells was dropped for beginning to crystallise. r²SCAN relaxed the cells to zero pressure, though a cube keeps a shear stress of about 1 GPa, and aged them: it put a vacancy (neutral, and +2) or a proton at each O, or a hydride beside each metal atom, relaxed, undid that and relaxed again, and kept any form that was over 0.04 eV lower with no O–O or metal–metal bond. A wider search can still find lower ones. A sputtered or ALD film isn't made so, and its structure may differ.", "known_errors": "Against PySCF's r²SCAN with all electrons in 11 small molecules, the gradients at In, Ga and Zn were on average 10 to 12% too small with the usual potentials, and 2 to 4% with semicore ones, which free the next s and p shells. With either they were about 4% too small at O, and 3% too large at H. In four cells of amorphous InGaZnO₄, semicore potentials raised In's by 10%, Ga's by 9% and Zn's by 4%. No value here is corrected for that. In five defects' cells with the usual potentials, a cutoff of 600 eV or four k-points moved an element's in r²SCAN by under 1% on average. No larger cell was tried, and no second code has repeated a film.", "lab_check": "Against seven measured couplings of Zn, Ga and O in crystalline oxides and hydroxides, r²SCAN's median miss was 20%, which misses our bar of 15%, LAK's 20% and HSE06's 18%. r²SCAN's were 20 to 26% too small at three Ga, 43% at the one Zn, and up to 17% too large at three O. With semicore potentials, which we tried afterwards, its median miss was 18%. We found none at In or H, or in a film.", "series": "Quadrupole couplings: added H atoms in amorphous In–Ga–Zn oxide (In:Ga:Zn = 3:1:2)", "cell": {"name": "cell 5, site 86", "atoms_with_no_defect": "In36 Ga12 Zn24 O96", "side_Å": 13.01, "film's_density_g/cm³": 6.19}, "charge": "−1", "hydrogen_is": "H on metal", "atoms_within_4_Å_of_the_defect_or_described_below,_by_their_numbers_in_this_cell,_xyz_in_Å": "H 168: 0.00 0.00 0.00; Zn 53: 0.77 -1.49 -0.15; In 32: -1.79 0.68 0.17; Ga 40: 1.07 1.27 1.69; O 120: -0.38 2.28 0.94; O 98: 0.17 -1.63 -2.07; O 110: 2.06 -0.29 1.63; O 90: -1.72 -0.10 2.11; O 106: -2.55 -0.90 -1.01; O 83: 1.84 1.87 -1.44; O 151: 0.41 -2.68 1.32; O 146: 2.61 -1.32 -0.86; O 86: -1.68 2.00 -1.58; Zn 52: -1.18 -1.89 2.26; In 17: 2.03 -0.24 -2.55; Ga 38: -1.68 -1.42 -2.57; In 21: 0.06 3.30 -0.92; O 164: 0.72 1.28 3.51; In 10: -0.84 1.70 -3.44; O 142: 2.38 2.65 1.79", "about_this_form": ["This form came from a search for H on metal, which usually isn't the lowest at this charge: in r²SCAN a hydroxyl beside a metal–metal bond is often lower."], "nuclei": [{"nucleus": "²H of atom 168", "is": "an H on metal", "neighbours_(and_how_many_O_each_metal_has)": "Zn at 1.68 Å (3 O), In at 1.92 Å (5 O); nearest O at 2.49 and 2.64 Å", "C_Q_MHz": {"r²SCAN": 0.062, "LAK": 0.064, "HSE06": 0.064}, "η": {"r²SCAN": 0.26, "LAK": 0.25, "HSE06": 0.26}}, {"nucleus": "¹⁷O of atom 164", "is": "the most changed O within 4 Å", "neighbours_(and_how_many_O_each_metal_has)": "Ga at 1.85 Å (4 O), In at 2.03 Å (5 O), In at 2.08 Å (5 O)", "from_the_defect_Å": 3.81, "in_the_perfect_film": "Ga at 1.85 Å (4 O), In at 2.04 Å (4 O), In at 2.06 Å (5 O)", "moved_from_there_Å": 0.46, "in_the_perfect_film_in_r²SCAN": {"C_Q_MHz": 5.91, "η": 0.12}, "C_Q_MHz": {"r²SCAN": 4.19, "LAK": 3.88, "HSE06": 4.38}, "η": {"r²SCAN": 0.41, "LAK": 0.4, "HSE06": 0.42}}, {"nucleus": "⁶⁷Zn of atom 53", "is": "the nearest metal to an H on metal", "neighbours": "O at 1.93, 1.98 and 2.01 Å; H at 1.68 Å; nearest metal In at 2.98 Å", "from_the_defect_Å": 1.68, "in_the_perfect_film": "O at 1.92, 1.92, 1.99 and 2.00 Å; nearest metal In at 3.02 Å", "moved_from_there_Å": 0.23, "in_the_perfect_film_in_r²SCAN": {"C_Q_MHz": 24.3, "η": 0.75}, "C_Q_MHz": {"r²SCAN": -14.9, "LAK": -15.1, "HSE06": -15.4}, "η": {"r²SCAN": 0.9, "LAK": 0.92, "HSE06": 0.89}}], "other_atoms_within_4_Å": {"columns": "the atom (and its neighbours), its distance from the defect in Å, C_Q in MHz in the perfect film in r²SCAN, the same here in r²SCAN, LAK and HSE06, and η here in r²SCAN", "rows": ["In 32 (5 O and 1 H, was 5 O) 1.92 324 122 119 129 0.73", "Ga 40 (4 O) 2.37 -12.9 -17.0 -17.4 -17.9 0.34", "O 120 (In3Ga, was In2Ga) 2.49 -3.31 -3.37 -3.27 -3.44 0.78", "O 98 (In2GaZn, was InGaZn) 2.64 3.46 2.36 2.25 2.49 0.46", "O 110 (In2Ga, was InGaZn) 2.64 -3.50 4.82 4.65 5.03 0.81", "O 90 (InZn2) 2.72 4.82 4.70 4.37 4.90 0.45", "O 106 (In2Ga) 2.88 4.62 4.41 4.00 4.72 0.55", "O 83 (In3Zn) 2.99 -1.30 -1.27 -1.15 -1.41 0.39", "O 151 (In2Zn2) 3.01 -2.74 -2.53 -2.38 -2.66 0.44", "O 146 (In3Zn) 3.05 1.41 -1.83 -1.71 -1.98 0.30", "O 86 (In4) 3.05 2.82 2.41 2.26 2.51 0.74", "Zn 52 (4 O) 3.18 24.0 24.7 25.0 25.1 0.51", "In 17 (6 O) 3.27 -268 -286 -284 -301 0.18", "Ga 38 (5 O, was 4 O) 3.38 -13.5 15.1 15.2 15.5 0.23", "In 21 (6 O) 3.43 184 173 171 182 0.05", "In 10 (5 O) 3.93 145 127 126 134 0.91", "O 142 (In3Ga, was InGaZn) 3.98 4.76 2.17 1.99 2.31 0.48"]}, "run_times": ["r²SCAN ground state, with core levels and field gradients, in VASP, 2 runs (168 to 169 atoms): 627 to 697 s each on 16 vCPUs (AMD EPYC).", "LAK ground state, with core levels and field gradients, in VASP (169 atoms): 764 s on 16 vCPUs (Intel Xeon).", "HSE06 ground state, with core levels and field gradients, in VASP (169 atoms): 3,122 s on 16 vCPUs (AMD EPYC)."]}